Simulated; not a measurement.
{"material": "amorphous B₇₈H₁₂Si₁₀ at 1.685 g/cm³", "family": "covalent amorphous films", "design": {"base": "B", "second": "Si", "second_percent": 10, "third": "H", "third_percent": 12, "fourth": null, "fourth_percent": 0, "packing": 73}, "nominal_atomic_percent": {"B": 78.0, "H": 12.0, "Si": 10.0}, "method": "One cell of this glass, which learned potentials quenched from the melt and DFT then relaxed. One cell's values scatter about the glass's. Springs hindered gas molecules from forming while it was hot, and where there is Si they also hinder any O from bonding to C or H. The density is an input. So fast a quench leaves far more dangling bonds than a real film has, and the composition may really crystallise or unmix. VASP then calculated the cells in r²SCAN+rVV10 at one k-point, without spin. A cell counts as relaxed if no force is over 0.15 eV/Å. A learned potential proposes how the ions follow a strain or a field, and directions in which it slides are pinned. That can leave one cell's modulus a fifth too high. The moduli are Voigt's averages, an upper bound. Neighbours are counted within 0.4 Å of the sum of their covalent radii but not across four-membered rings, and their means are over the atoms other than hydrogen. The mean bond length averages each kind of bond's median, and leaves out bonds to hydrogen. The formation energy is from the elements' crystals and molecules, whose runs had their own cutoff and k-meshes, with no correction. The electrons' responses are plain r²SCAN's. The spectrum is of independent electrons on a finer mesh, with the empty bands raised by HSE06's shift. The index is at 633 nm, from ε∞ in a finite field, with that spectrum's dispersion. A defect's absorption can pull a cell's index below √ε∞.", "check_against_measurements": {"summary": "Against measurements on deposited films, at their measured densities, this method's mean error, and its root-mean-square error in a change, were: Young's modulus 15% high and 31% (9 cases, and 4 with no value); index 31% high and 76% (10 cases, and 7 with no value); dielectric constant κ 4% low and 23% (13 cases, and 1 with no value). Over amorphous materials of all sorts, they were 1% high and 2% for 50 bond lengths, and 1% high and 13% for 53 coordination numbers. The index did no better than predicting no change. No formation energy or thermal conductivity was compared.", "properties": {"Young's modulus": {"bar": "missed, with an error in a change of 31%, against a bar of 22% and 143% for predicting no change", "least_change_taken_as_resolved": "37%"}, "dielectric constant κ": {"bar": "missed, with an error in a change of 23%, against a bar of 15% and 40% for predicting no change", "least_change_taken_as_resolved": "27%"}, "mean bond length": {"bar": "missed, with an error in a change of 2.7% among films, against a bar of 2% and 22% for predicting no change", "least_change_taken_as_resolved": "4%"}, "mean coordination number": {"bar": "missed, with an error in a change of 13% (15% among films), against a bar of 10% and 69% for predicting no change", "least_change_taken_as_resolved": "17%"}}, "failed": {"refractive index": "an error in a change of 76%, against a bar of 3.5% and 18% for predicting no change"}}, "atoms_in_the_cell": {"B": 85, "H": 13, "Si": 11}, "density_g_per_cm3": 1.685, "youngs_modulus_gpa": 133.004, "mean_coordination": 5.552, "mean_bond_length_angstrom": 1.839, "formation_energy_ev_per_atom": 0.249, "pressure_gpa": -2.61, "bulk_modulus_gpa": 67.824, "shear_modulus_gpa": 56.686, "hse06_gap_between_levels_at_gamma_ev": 0.22, "failures": ["It gave no response to a field. Its gap in r²SCAN is under 0.25 eV, which is too narrow for a finite field."], "structure_from_the_learned_potential": {"cubic_cell_side_angstrom": 10.694, "positions_angstrom": {"B": [[1.074, 5.912, 5.248], [2.468, 3.769, 2.699], [7.512, 6.746, 6.703], [4.568, 0.87, 0.756], [4.88, 3.766, 0.616], [6.005, 8.902, 8.486], [10.609, 7.13, 5.666], [2.619, 3.477, 5.686], [8.908, 10.038, 6.24], [5.412, 9.97, 5.477], [3.315, 0.946, 10.12], [7.604, 7.116, 4.883], [7.425, 4.914, 7.287], [0.819, 3.329, 3.383], [6.025, 6.759, 5.463], [5.941, 5.727, 6.936], [4.071, 8.846, 6.244], [8.813, 2.294, 6.33], [6.206, 0.694, 6.666], [5.97, 6.79, 0.476], [3.82, 7.466, 7.551], [1.106, 4.368, 6.099], [2.224, 2.461, 4.037], [5.014, 0.359, 4.148], [5.525, 2.261, 6.733], [6.255, 3.909, 6.409], [3.136, 3.284, 1.174], [2.507, 5.371, 6.185], [5.246, 5.448, 0.722], [9.613, 1.458, 9.109], [2.892, 9.934, 7.088], [4.287, 8.993, 7.923], [2.996, 1.509, 1.08], [0.328, 8.287, 6.644], [8.929, 5.16, 6.62], [3.085, 5.975, 7.639], [3.257, 7.972, 4.418], [6.561, 5.671, 4.028], [8.611, 9.566, 7.86], [5.767, 2.138, 0.459], [4.795, 6.138, 8.128], [2.711, 6.298, 4.629], [9.069, 6.464, 5.464], [4.76, 6.384, 9.936], [5.087, 8.168, 4.966], [6.431, 3.778, 4.697], [3.742, 2.328, 9.099], [2.66, 9.555, 5.469], [5.687, 9.829, 7.166], [4.624, 9.994, 2.76], [3.553, 3.527, 4.095], [0.256, 0.919, 8.012], [10.57, 10.693, 5.949], [2.092, 9.256, 3.94], [3.523, 5.514, 0.059], [9.175, 0.896, 5.415], [3.409, 5.156, 3.397], [0.154, 4.406, 4.644], [9.227, 4.81, 4.889], [2.67, 2.486, 10.436], [9.829, 10.38, 8.93], [7.458, 8.279, 7.652], [7.922, 0.708, 6.837], [10.58, 1.775, 6.115], [9.33, 10.183, 4.523], [3.769, 4.908, 5.086], [4.937, 7.742, 8.956], [3.596, 5.329, 9.116], [10.025, 2.435, 7.682], [5.862, 9.501, 3.885], [4.585, 2.371, 1.719], [7.878, 4.283, 3.918], [5.402, 5.105, 5.389], [8.336, 2.019, 8.024], [10.298, 9.727, 7.401], [8.405, 5.96, 3.858], [5.307, 3.054, 9.706], [4.708, 8.236, 3.264], [5.042, 1.272, 9.81], [0.905, 2.866, 5.169], [3.647, 3.812, 10.016], [8.25, 0.43, 8.674], [1.18, 9.678, 6.563], [8.022, 3.732, 5.72], [3.181, 8.927, 2.709]], "H": [[4.943, 10.436, 1.484], [0.204, 5.055, 8.909], [2.156, 1.0, 1.747], [2.571, 7.168, 7.955], [6.918, 2.001, 0.73], [8.128, 3.647, 2.938], [8.872, 6.348, 2.824], [2.594, 5.796, 0.743], [9.787, 1.898, 10.204], [2.756, 8.572, 1.655], [10.203, 9.824, 9.915], [6.762, 7.663, 0.551], [0.025, 2.896, 2.601]], "Si": [[2.98, 0.393, 3.9], [10.526, 4.374, 7.641], [0.28, 8.944, 4.593], [1.281, 5.475, 3.175], [6.341, 0.079, 8.959], [5.21, 2.386, 3.715], [2.268, 0.641, 8.393], [7.759, 9.026, 4.328], [5.081, 6.246, 2.679], [6.861, 3.375, 8.409], [3.552, 2.262, 7.005]]}}, "structure_relaxed_by_dft": {"cubic_cell_side_angstrom": 10.694, "positions_angstrom": {"B": [[1.071, 5.921, 5.175], [2.477, 3.768, 2.727], [7.49, 6.736, 6.703], [4.594, 0.85, 0.778], [4.911, 3.744, 0.662], [5.965, 8.902, 8.494], [10.593, 7.143, 5.672], [2.596, 3.491, 5.691], [8.897, 10.049, 6.18], [5.403, 9.944, 5.508], [3.331, 0.926, 10.104], [7.596, 7.117, 4.913], [7.488, 4.924, 7.318], [0.827, 3.328, 3.348], [6.039, 6.754, 5.492], [5.947, 5.713, 6.979], [3.989, 8.753, 6.229], [8.851, 2.314, 6.3], [6.242, 0.746, 6.774], [5.857, 6.81, 0.534], [3.809, 7.452, 7.553], [1.046, 4.409, 6.04], [2.22, 2.482, 4.051], [5.022, 0.344, 4.188], [5.555, 2.308, 6.819], [6.232, 3.947, 6.454], [3.157, 3.269, 1.207], [2.467, 5.38, 6.171], [5.071, 5.461, 0.742], [9.59, 1.426, 9.083], [2.892, 9.988, 7.012], [4.252, 8.992, 7.911], [3.02, 1.473, 1.117], [0.371, 8.251, 6.678], [8.934, 5.131, 6.551], [3.028, 5.995, 7.628], [3.291, 7.946, 4.438], [6.531, 5.679, 4.036], [8.636, 9.529, 7.78], [5.787, 2.131, 0.488], [4.774, 6.132, 8.126], [2.718, 6.288, 4.612], [9.08, 6.441, 5.403], [4.708, 6.396, 9.957], [5.102, 8.185, 5.008], [6.434, 3.699, 4.776], [3.795, 2.364, 9.099], [2.556, 9.461, 5.454], [5.769, 9.865, 7.179], [4.696, 9.973, 2.819], [3.593, 3.513, 4.104], [0.228, 0.825, 8.031], [10.58, 0.018, 5.886], [2.108, 9.215, 3.893], [3.404, 5.576, 0.039], [9.181, 0.919, 5.364], [3.398, 5.138, 3.389], [0.146, 4.436, 4.563], [9.22, 4.799, 4.826], [2.768, 2.471, 10.482], [9.79, 10.348, 8.928], [7.491, 8.28, 7.575], [7.942, 0.744, 6.75], [10.568, 1.804, 6.024], [9.4, 10.215, 4.476], [3.764, 4.9, 5.112], [4.874, 7.751, 8.944], [3.547, 5.368, 9.13], [10.059, 2.41, 7.664], [5.915, 9.479, 3.938], [4.62, 2.332, 1.763], [7.793, 4.271, 3.906], [5.378, 5.128, 5.452], [8.347, 1.996, 7.959], [10.306, 9.781, 7.361], [8.346, 5.94, 3.84], [5.333, 3.056, 9.743], [4.761, 8.232, 3.285], [5.065, 1.274, 9.824], [0.885, 2.905, 5.114], [3.66, 3.829, 10.071], [8.228, 0.413, 8.633], [1.175, 9.675, 6.546], [8.047, 3.729, 5.689], [3.224, 8.964, 2.692]], "H": [[4.985, 10.435, 1.478], [0.168, 5.082, 8.914], [2.161, 0.952, 1.757], [2.527, 7.17, 7.977], [6.941, 1.979, 0.75], [8.052, 3.649, 2.92], [8.781, 6.349, 2.804], [2.466, 5.794, 0.733], [9.743, 1.911, 10.163], [2.852, 8.653, 1.599], [10.11, 9.735, 9.901], [6.677, 7.655, 0.607], [0.068, 2.799, 2.59]], "Si": [[2.981, 0.385, 3.985], [10.509, 4.358, 7.659], [0.309, 8.938, 4.61], [1.247, 5.557, 2.999], [6.346, 0.056, 8.995], [5.219, 2.349, 3.751], [2.255, 0.581, 8.367], [7.839, 9.034, 4.417], [5.081, 6.248, 2.694], [6.876, 3.353, 8.421], [3.551, 2.309, 7.043]]}}, "run_times": ["melt and quenches on learned NEPs in LAMMPS, and an anneal on PET-MAD-S 1.6, 6 runs (109 atoms): 3,513 to 7,608 s each on 4 vCPUs (AMD EPYC, Intel Xeon).", "r²SCAN+rVV10 relaxation in VASP, 6 runs (109 atoms): 470 to 1,469 s each on 16 vCPUs (AMD EPYC, Intel Xeon).", "r²SCAN response to a field in VASP, 3 runs (109 atoms): 442 to 1,931 s each on 16 vCPUs (AMD EPYC, Intel Xeon).", "a step, with no result, 3 runs: 5,038 to 6,775 s each on 16 vCPUs (AMD EPYC).", "r²SCAN+rVV10 force constants in VASP, with no result, 2 runs: 291 to 373 s each on 16 vCPUs (AMD EPYC, Intel Xeon).", "r²SCAN+rVV10 elastic constants in VASP, 5 runs (109 atoms): 571 to 3,328 s each on 16 vCPUs (AMD EPYC, Intel Xeon).", "HSE06 levels in VASP, 4 runs (109 atoms): 58 to 74 s each on 16 vCPUs (AMD EPYC, Intel Xeon).", "r²SCAN optical spectrum in VASP, 4 runs (109 atoms): 151 to 259 s each on 16 vCPUs (AMD EPYC, Intel Xeon).", "r²SCAN+rVV10 force constants in VASP (109 atoms): 654 s on 16 vCPUs (AMD EPYC).", "r²SCAN response to a field in VASP, with no result: 130 s on 16 vCPUs (AMD EPYC).", "r²SCAN+rVV10 elastic constants in VASP, with no result: 446 s on 16 vCPUs (AMD EPYC)."]}